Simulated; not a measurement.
{"formula": "W2Cr3Ge", "space_group": "R-3m", "property": "plasma frequency and Fermi velocity", "method": {"name": "r²SCAN", "program": "The DFT code and BoltzTraP2 26.3.1", "known_error": "In our tests on 28 metals, its plasma frequencies missed the measured ones by 13% in the median and were mostly too high, most of all in the magnets Fe and FeSn, at 1.7 and 2.6 times the measured."}, "notes": ["The sums over the Fermi surface are at 300 K, without spin–orbit coupling, averaged over magnetic domains. The plasma frequency is Drude's, unscreened. All electrons are taken to have one mean free path λ, which isn't calculated. Correlations that make electrons heavier are left out.", "These are the figures of the magnetic order that is given, and can change much with that order.", "The remaining notes are on the crystal's structure and ground state.", "r²SCAN puts the magnetic metals Cr, Fe and Co too low in energy beside many of their compounds, so one that has been made can seem unstable, most of all where that element is among its competing phases."], "caution": "Some of these results are doubtful; see the notes after them.", "structure": {"cell": {"a": 4.755, "c": 12.158}, "sites": [["W", "6c", 0, 0, 0.3778], ["Cr", "9d", 0.5, 0, 0.5], ["Ge", "3a", 0, 0, 0]], "relaxed_in": "r²SCAN", "starting_structure": "a calculated one from the Alexandria database"}, "values": {"plasma_frequency_eV": 3.45, "rms_fermi_velocity_1e5_m_per_s": 2.76, "resistivity_times_mean_free_path_1e-16_ohm_m2": 12.4, "lowest_plasma_frequency_eV": 3.09, "highest_plasma_frequency_eV": 3.62, "resistivity_times_mean_free_path_along_best_axis_1e-16_ohm_m2": 11.6, "resistivity_times_mean_free_path_along_worst_axis_1e-16_ohm_m2": 14.3, "spin_polarisation_of_current_percent": 2}, "ground_state": {"method": "r²SCAN", "program": "dft", "energy_above_hull_meV_per_atom": 152, "magnetic_order": "ferrimagnetic", "kind_of_order_is_decided_in_this_method": false}, "notes_on_the_results": {"notes": ["The plasma frequency is 3.62 eV in the ab plane and 3.09 along c, with a root mean square of 3.45.", "The resistivity times λ is 11.6 × 10⁻¹⁶ Ω m² in the ab plane and 14.3 along c, with a harmonic mean of 12.4.", "The mean plasma frequency is 2.47 eV for the majority spin and 2.41 eV for the minority spin, which add in squares. In these sums the two spins have 0.43 and 0.36 states per eV and atom, with root-mean-square velocities of 2.68 and 2.85 × 10⁵ m/s. With one relaxation time, the current's spin polarisation is 2%, in favour of the majority spin.", "A check of the slopes at some points suggests that the interpolation makes the plasma frequency about 4% too low.", "The remaining notes are on the crystal's structure and ground state.", "DFT often gives a metal weak moments that the real one lacks, so this one's may not be real."]}, "run_times": {"this_property": ["r²SCAN single point with band energies, 27 runs (12 atoms, 576 k-points, spin-polarised): from 42 s to 2.7 min (both of those: bands at 320 k-points) on 16 vCPUs, summing to 42 min.", "BoltzTraP2, band interpolation and Boltzmann transport, 4 runs (12 atoms, 20 bands): from 7 s (141 irreducible k-points) to 34 s (2,573 irreducible k-points) on 4 vCPUs, summing to 57 s.", "BoltzTraP2, band interpolation and Boltzmann transport (12 atoms, 20 bands, 8,222 irreducible k-points): 3.6 min on 32 vCPUs (AMD EPYC).", "Together these used 13 vCPU-hours."]}}